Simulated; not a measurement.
{"formula": "NH4Be2(BO3)F2", "space_group": "R3", "property": "piezoelectric response", "method": {"name": "r²SCAN+rVV10, from the Berry phases and stresses of strained cells, the Born charges and the vibrations at Γ, at 0 K, with the response to a field in r²SCAN", "program": "dft", "known_error": "In our tests of r²SCAN on three crystals like wurtzite, d₃₃ was 2 to 20% from the measured one, and a soft crystal's coefficients, or those whose electrons' and atoms' parts largely cancel, can be much further off."}, "notes": ["The H nuclei's zero-point motion is left out, and can change the response greatly where a hydrogen bond is short or a group of atoms turns easily.", "The coefficients are the independent ones of one domain, in Voigt's notation, with x along a and y in the plane of a and b. e is for a held strain, and d for a free crystal. Both change sign in the inverted crystal.", "The remaining notes are on the crystal's structure and ground state.", "The gap in r²SCAN+rVV10 is typically 20 to 30% too narrow, by our tests."], "caution": "Some of these results are doubtful; see the notes after them.", "values": {"largest_longitudinal_e_C_per_m2": 0.22, "largest_longitudinal_d_pC_per_N": 6.3, "largest_shear_d_pC_per_N": 4.9, "size_of_hydrostatic_d_pC_per_N": 6.4, "largest_longitudinal_g_mV_m_per_N": 157, "largest_thickness_coupling_k2_percent": 3.5, "largest_shear_thickness_coupling_k2_percent": 2.2, "largest_clamped_film_e31f_C_per_m2": 0.15, "largest_harvesting_figure_GPa": 0.5, "e_C_per_m2": {"e11": 0.02, "e14": 0.04, "e15": -0.02, "e22": -0.04, "e31": -0.16, "e33": -0.22}, "d_pC_per_N": {"d11": 0.0, "d14": 1.7, "d15": -1.5, "d22": -0.4, "d31": -0.1, "d33": -6.3}, "elastic_constants_GPa": {"C11": 243, "C12": 70.1, "C13": 23.1, "C33": 34.4, "C44": 21.9, "C14": 10.8, "C15": 1.1}}, "structure": {"cell": {"a": 4.439, "c": 18.847}, "sites": [["N", "3a", 0, 0, 0], ["H", "3a", 0, 0, 0.0538], ["H", "9b", 0.08, 0.5424, 0.6493], ["Be", "3a", 0, 0, 0.1939], ["Be", "3a", 0, 0, 0.8011], ["B", "3a", 0, 0, 0.4986], ["O", "9b", 0.025, 0.6679, 0.1653], ["F", "3a", 0, 0, 0.2762], ["F", "3a", 0, 0, 0.7213]], "relaxed_in": "r²SCAN+rVV10", "starting_structure": "a calculated one from the Open Quantum Materials Database"}, "ground_state": {"method": "r²SCAN+rVV10", "program": "dft", "energy_above_hull_meV_per_atom": 0, "magnetic_order": "none"}, "notes_on_the_results": {"notes": ["The longitudinal e is largest in size along c, at −0.22 C/m². Of that, −0.01 comes from the electrons with the atoms held, and −0.21 from the atoms' shifts, to which the vibration at 186 cm⁻¹ (65% N, 17% H and 12% O, by kinetic energy) gives −0.29.", "A plate's most nearly longitudinal thickness vibration has a coupling k² of up to 3.5%, with the plate's normal along c. Along it, the static permittivity with the cell held is 4.4, and the stiffness against stretching is 34 GPa. A shear thickness vibration's k² is up to 2.2%, with the normal along (x, y, z) = (0.32, 0.16, 0.93). Its motion is along (x, y, z) = (−0.36, −0.29, 0.89), with an e of 0.15 C/m² in size and a stiffness at zero field of 24.6 GPa. The static permittivity along that normal is 4.5.", "In a film that its substrate holds in the plane, the transverse coefficient e₃₁,f, which is the charge on its faces for a stretch in the plane, is up to 0.15 C/m² in size, with the film's normal along (x, y, z) = (0.70, 0.36, 0.61). With that normal, e₃₁,f is −0.15 C/m² for a stretch along (x, y, z) = (−0.13, 0.91, −0.40), against −0.07 for one across that. Of the −0.15, −0.04 comes from the electrons with the atoms held, and −0.11 from the atoms' shifts, to which the vibration at 186 cm⁻¹ (65% N, 17% H and 12% O, by kinetic energy) gives −0.13. The harvesting figure e₃₁,f²/ε is up to 0.50 GPa, with the normal along (x, y, z) = (0.68, 0.36, 0.64), where the film's relative permittivity is 5.1.", "In size, the largest longitudinal d is 6.3 pC/N, along c. The largest voltage coefficient g of a plate with electrodes on its faces, which is d over the free crystal's permittivity, both along its normal, is 157 mV m/N, along c. The largest shear coefficient of any cut is 4.9 pC/N in size, with the field along (x, y, z) = (0.58, 0.26, 0.77), and the shear in a plane that contains the field. The hydrostatic coefficient, which is the polarisation that an equal pressure on all sides gives, is 6.4 pC/N in size. For a field along the polar axis, in whichever sense gives the larger result, the least of the three principal strain coefficients is 0.1 pC/N. That is no further from zero than its error of 0.8 pC/N, so its sign isn't settled."]}, "run_times": {"this_property": ["r²SCAN+rVV10 finite-difference Γ-point phonons with their ground state (13 atoms, 81 k-points): 35 s on 16 vCPUs (AMD EPYC).", "r²SCAN DFPT permittivity and Born charges with their ground state (13 atoms, 81 k-points, further k-points of its own for the field's response): 9 s on 16 vCPUs (AMD EPYC).", "r²SCAN+rVV10 single point with Berry-phase polarisation (13 atoms, 6×6×6 k-mesh): 10 s on 4 vCPUs (AMD EPYC).", "r²SCAN+rVV10 single point with Berry-phase polarisation, 4 runs (13 atoms, 6×6×6 k-mesh): 7 to 8 s each on 16 vCPUs (AMD EPYC), summing to 30 s.", "Together these used 20 vCPU-minutes."]}}